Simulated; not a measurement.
{"formula": "Ca2Cu2Zn", "space_group": "Immm", "property": "relaxed structure and formation energy", "method": {"name": "r²SCAN", "program": "dft", "known_error": "On alloys and other crystals with few anions or none in our tests, it missed measured formation enthalpies by 0.05 eV per atom and volumes by 1.5% on average. Its competing phases and elements may have used any of our builds. Put on one zero, their energies agreed within 0.13 meV per atom in nine of ten, but about one magnetic run in fifty ended in another state."}, "notes": ["A learned potential took the relaxation's first steps, and DFT finished it. No distortion of lower symmetry was looked for, except any that an order of spins or orbitals brings, so the crystal may be unstable against one.", "The hull is built from a list of measured and predicted phases of these elements, in the same method. Most of those were relaxed by a learned potential and then loosely by DFT, which in a few left the potential's cell as it was.", "In our tests the cohesive energies of 22 transition metals missed by 0.4 eV per atom on average, and a compound carries its elements' errors in proportion.", "The states at the Fermi level are averaged over about 0.1 eV.", "The formation energy is relative to fcc Ca, fcc Cu and hcp Zn."], "values": {"formation_energy_eV_per_atom": -0.175, "energy_above_hull_meV_per_atom": 2, "cohesive_energy_eV_per_atom": 2.86, "band_gap_eV": 0.0, "states_at_fermi_level_per_eV_per_atom": 0.57, "unenhanced_sommerfeld_coefficient_mJ_per_K2_per_mol_of_atoms": 1.35, "density_g_per_cm3": 4.38, "volume_Å3_per_atom": 20.68, "magnetic_order": "none", "dimensions_of_bonding": 3, "is_polar": false, "nearest_neighbours_Å": {"Cu–Zn": 2.51, "Ca–Cu": 3.07}, "neighbours": {"Ca": "6 Cu (4 at 3.07 and 2 at 3.08 Å), 4 Zn (2 at 3.20 and 2 at 3.50 Å) and 5 Ca (1 at 3.49 and 4 at 3.58 Å)", "Cu": "2 Zn at 2.51 Å, 2 Cu at 2.66 and 2.71 Å and 6 Ca (4 at 3.07 and 2 at 3.08 Å)", "Zn": "4 Cu at 2.51 Å and 8 Ca (4 at 3.20 and 4 at 3.50 Å) [icosahedron]"}, "lowest_mixture_of_other_formulas": [{"formula": "Ca3Cu3Zn", "space_group": "Cmcm", "share_of_atoms": 0.467, "formation_energy_eV_per_atom": -0.159, "structure_is_by_analogy": true}, {"formula": "Ca3Cu4Zn2", "space_group": "C2/m", "share_of_atoms": 0.3, "formation_energy_eV_per_atom": -0.188, "structure_is_from": "OQMD"}, {"formula": "Ca3Cu2Zn2", "space_group": "Pbcm", "share_of_atoms": 0.233, "formation_energy_eV_per_atom": -0.201, "structure_is_by_analogy": true}], "energy_above_that_mixture_meV_per_atom": 2}, "structure": {"cell": {"a": 4.254, "b": 5.37, "c": 9.052}, "sites": [["Ca", "4i", 0, 0, 0.307], ["Cu", "4g", 0, 0.2474, 0], ["Zn", "2b", 0, 0.5, 0.5]], "relaxed_in": "r²SCAN", "before_relaxation": {"source": "a calculated one from the Alexandria database", "space_group": "Immm", "cell": {"a": 4.248, "b": 5.555, "c": 8.985}, "sites": [["Ca", "4i", 0, 0, 0.3029], ["Cu", "4g", 0, 0.2576, 0], ["Zn", "2b", 0, 0.5, 0.5]]}}, "notes_on_the_results": {"notes": ["Another structure of this formula, one from Alexandria in space group C2/c, lies 6 meV per atom above the crystal.", "The relaxed crystal is itself among the listed phases, one from Alexandria.", "No lower state came from starting with parallel or opposed spins."]}, "run_times": {"relaxation_and_ground_state": ["The learned potential PET-MAD, first guess at the structure, which DFT may not use (5 atoms): 10 s on 4 vCPUs (AMD EPYC).", "r²SCAN single point, 10 runs: from 7 s (5 atoms, 300 k-points, light settings) to 33 s (10 atoms, 150 k-points, spin-polarised, light settings) on 4 vCPUs (AMD EPYC), summing to 2.6 min.", "r²SCAN single point, 2 runs (10 atoms, 192 k-points, spin-polarised, light settings): 11 to 15 s each on 16 vCPUs (AMD EPYC).", "r²SCAN relaxation (5 atoms, 432 k-points, 5 steps): 13 s on 4 vCPUs (AMD EPYC).", "r²SCAN relaxation (5 atoms, 864 k-points, 4 steps): 8 s on 16 vCPUs (AMD EPYC).", "r²SCAN single point with band energies (5 atoms, 480 k-points, bands at 313 k-points): 18 s on 4 vCPUs (AMD EPYC).", "Together these used 22 vCPU-minutes."]}}